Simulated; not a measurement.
{"formula": "BaMg2Zn", "space_group": "R3m", "property": "magnetic ground state among collinear orders", "method": {"name": "r²SCAN", "program": "dft", "known_error": "On metals with no moment on V to Ni or in an f shell in our tests, it told rightly whether a magnet has a net moment or is an antiferromagnet in 4 of 7, gave moments to 7 of 18 that have no magnetic order, and made weak magnets' moments several times too large. Its competing phases and elements may have used any of our builds. Put on one zero, their energies agreed within 0.13 meV per atom in nine of ten, but about one magnetic run in fifty ended in another state."}, "notes": ["The moments are spins alone, and a site's is that within a sphere whose radius is about 0.4 of its atom's shortest bond.", "A label such as Mg1 counts that element's sites, in the structure's order.", "The polarisation is averaged over about 0.1 eV."], "caution": "Some of these results are doubtful; see the notes after them.", "structure": {"cell": {"a": 4.832, "c": 18.59}, "sites": [["Ba", "3a", 0, 0, 0], ["Mg", "3a", 0, 0, 0.1943], ["Mg", "3a", 0, 0, 0.4791], ["Zn", "3a", 0, 0, 0.8094]], "relaxed_in": "r²SCAN", "starting_structure": "a calculated one from the Alexandria database"}, "values": {"magnetic_order": "ferromagnetic", "kind_of_order_is_decided_in_this_method": false, "net_moment_μB_per_formula_unit": 0.35, "magnetisation_T": 0.032, "site_moments_μB": {"Ba": 0.07, "Mg1": 0.03, "Zn": -0.04}, "spin_polarisation_at_fermi_level_percent": 55, "list_of_orders": [{"order": "parallel spins", "energy_meV_per_magnetic_atom": 0}, {"order": "no moments", "energy_meV_per_magnetic_atom": 19.9}]}, "ground_state": {"method": "r²SCAN", "program": "dft", "energy_above_hull_meV_per_atom": 64}, "notes_on_the_results": {"notes": ["By their coarse meshes of k-points, the list's energies can be several meV off.", "Another structure of this formula, one from OQMD in space group Cmcm, lies 59 meV per atom below the crystal.", "The magnetic order is undecided, since no order with opposed spins was tried. The values are for parallel spins. DFT often gives a metal weak moments that the real one lacks, so this one's may not be real.", "This is the lowest state found from two collinear starts. The list's distances and energies, per Zn, are from rougher runs with fewer k-points, on the structure relaxed from parallel spins. With the two compared states relaxed and with the full k-points, the best other state lies 25 meV per Zn higher. Most of the moment lies outside the spheres of the atoms that count as magnetic, so these energies aren't couplings between those atoms' spins."]}}